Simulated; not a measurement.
{"formula": "BaPdCu2Ga4", "space_group": "R-3m", "property": "orbital make-up of the electronic states", "method": {"name": "r²SCAN, with Löwdin's projections of the states", "program": "our DFT code", "known_error": "In our tests on 61 crystals, our DFT code and VASP agreed within 0.05 eV on a centre and 1 point on a share nine times in ten, but another choice of orbitals often changes a share by 10 to 60% of itself, and typically moves a centre by 0.1 eV, or by 0.3 for an early metal's d and 0.7 for a metal's p."}, "notes": ["Our DFT code projects the states on free atoms' orbitals, made orthogonal by Löwdin's method, and our own script averages over energy, so counts and shares are approximate.", "A shell's centre is the mean energy of the middle 80% of its filled states, over all its element's atoms, and its marks are the means around their 10% and 90% points. Its count includes its share of the bonds, so a formally empty shell has one too.", "Energies are from the Fermi level, and states are counted down to −12 eV, or −17 for Ba 5p, Ga 4s and Ga 4p. A shell may have gaps between its marks, so its centre is a mean and needn't be a level. Weight in a distant band can pull a mark far out, and the centre too.", "Densities of states are of both spins, and are converged to about 5%, except beside narrow peaks and in dips. Those at the Fermi level are averaged over about 0.1 eV, so beside a steep edge they take in its tail.", "The rest of the states lies in shells that aren't named, such as most elements' outer s, or in no orbital, as between the atoms. Most metals' empty p shells aren't projected on, so their neighbours' counts and shares take in part of that weight.", "The empty d shell of Ba is projected on for the shares, and not for the counts.", "The d shell of Ba is wide enough to take in part of the neighbours' states, so its weight at the Fermi level can be too high.", "These states are calculated without spin–orbit coupling, which would split Ba 5p."], "structure": {"cell": {"a": 4.202, "c": 29.739}, "sites": [["Ba", "3a", 0, 0, 0], ["Pd", "3b", 0, 0, 0.5], ["Cu", "6c", 0, 0, 0.2244], ["Ga", "6c", 0, 0, 0.1296], ["Ga", "6c", 0, 0, 0.4113]], "relaxed_in": "r²SCAN", "starting_structure": "a calculated one from the Alexandria database"}, "values": {"filled_shells": {"Ba 5p": {"electrons_per_atom": 5.9, "centre_eV": -13.86, "lower_mark_eV": -14.2, "upper_mark_eV": -13.4}, "Pd 4d": {"electrons_per_atom": 9.3, "centre_eV": -3.74, "lower_mark_eV": -5.9, "upper_mark_eV": -2.0}, "Cu 3d": {"electrons_per_atom": 9.7, "centre_eV": -3.45, "lower_mark_eV": -4.4, "upper_mark_eV": -2.6}, "Ga 4s": {"electrons_per_atom": 1.3, "centre_eV": -6.28, "lower_mark_eV": -9.5, "upper_mark_eV": -1.5}, "Ga 4p": {"electrons_per_atom": 2.4, "centre_eV": -3.34, "lower_mark_eV": -8.2, "upper_mark_eV": -0.6}}, "states_at_the_fermi_level_per_eV_per_atom": 0.35, "mean_states_per_eV_per_atom_in_ranges_from_the_fermi_level": {"−1.5 to 0 eV": 0.4, "−0.3 to 0 eV": 0.35, "0 to 0.3 eV": 0.35, "0 to 1.5 eV": 0.29}, "shares_at_the_fermi_level_percent": {"Ga 4p": 53, "Ba 5d": 16, "Pd 4d": 9, "Cu 3d": 7, "Ga 4s": 7, "the rest": 8}, "states_at_the_fermi_level_per_eV_per_atom_of_its_element": {"Ba 5d": 0.46, "Pd 4d": 0.24, "Cu 3d": 0.098, "Ga 4s": 0.046, "Ga 4p": 0.37}}, "ground_state": {"method": "r²SCAN", "program": "our DFT code", "energy_above_hull_meV_per_atom": 95, "magnetic_order": "none"}, "notes_on_the_results": {"notes": ["Within 1.5 eV of the Fermi level the density of states, per eV and atom and averaged over about 0.1 eV, is highest (0.53) at the lower end of that range. Within 1.5 eV of the Fermi level it is lowest (0.23) at +1.15 eV."]}, "run_times": {"this_property": ["Our DFT code, r²SCAN single point with density of states, 2 runs (8 atoms, 10×10×10 k-mesh, 18×18×18 k-mesh for the density of states): 30 to 32 s each on 16 vCPUs (AMD EPYC).", "Of these, the runs added for the analysis of the shells (methods run: r²SCAN) used 8.5 vCPU-minutes.", "Of these, the runs added for the analysis of the Fermi level (methods run: r²SCAN) used 8.0 vCPU-minutes.", "A calculation may also rest on runs that weren't added for it."]}}